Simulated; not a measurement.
{"material": "amorphous Sb₂₉Ge₂₁In₁₀Se₄₀", "nominal_atomic_percent": {"Ge": 21.0, "In": 10.0, "Sb": 29.0, "Se": 40.0}, "how_its_cells_were_made": "A learned potential (a NEP) cooled 6 melts of about 100 atoms (starting temperature 1200 K) at 0.7 K/ps, under 0.3 GPa, and another, PET-MAD, annealed them. VASP, in r²SCAN+rVV10 without spin, then relaxed each glass's atoms and volume at 0 K. The melts were cooled under a load, which was chosen to bring six trial glasses near their measured densities. So fast a quench leaves more disorder than a real glass has, and the composition may really crystallise or unmix.", "cell": "Number 1 of 6. One cell's values scatter about the glass's.", "atoms_in_the_cell": {"Ge": 21, "In": 10, "Sb": 28, "Se": 39}, "structure": {"method": "A learned potential's quench, last relaxed in r²SCAN+rVV10 by our DFT code.", "cubic_cell_side_angstrom": 14.133, "positions_angstrom": {"Ge": [[1.88, 2.03, 5.66], [6.79, 2.78, 11.68], [11.14, 5.32, 6.29], [7.78, 13.2, 6.86], [9.06, 3.46, 12.52], [2.78, 10.57, 12.92], [11.54, 2.28, 0.81], [12.62, 0.68, 11.77], [9.31, 10.51, 3.97], [4.18, 8.89, 11.61], [10.95, 12.33, 3.76], [1.17, 12.47, 5.68], [3.95, 0.74, 5.93], [9.4, 4.75, 8.06], [1.55, 9.13, 6.65], [13.4, 11.53, 8.67], [1.7, 13.41, 3.39], [4.22, 6.28, 13.92], [11.21, 9.67, 11.24], [10.74, 3.61, 10.69], [12.77, 4.13, 3.62]], "In": [[12.46, 8.17, 4.13], [7.29, 8.23, 9.88], [14.0, 8.11, 10.0], [1.05, 12.24, 1.05], [0.8, 7.44, 0.87], [7.67, 11.21, 12.1], [0.43, 5.15, 7.19], [6.05, 8.86, 5.83], [0.51, 3.83, 13.79], [3.34, 7.62, 9.36]], "Sb": [[6.42, 8.01, 2.98], [0.32, 11.58, 12.43], [11.83, 10.27, 0.71], [9.12, 9.51, 1.51], [6.79, 5.39, 7.6], [9.2, 5.47, 0.16], [11.72, 0.02, 5.52], [0.73, 1.82, 3.29], [3.22, 13.84, 8.39], [9.02, 1.07, 5.61], [1.46, 5.99, 3.23], [2.85, 2.26, 12.24], [6.16, 2.53, 9.05], [5.3, 10.57, 2.43], [9.39, 11.52, 8.21], [7.42, 11.7, 0.83], [6.38, 13.8, 9.07], [0.61, 0.39, 7.41], [4.23, 13.94, 11.82], [4.99, 3.73, 3.82], [6.91, 11.45, 4.81], [8.49, 3.62, 2.34], [6.11, 2.15, 1.63], [7.88, 14.06, 3.15], [4.22, 6.28, 2.49], [5.03, 3.72, 13.44], [3.26, 2.51, 9.35], [8.86, 13.23, 10.49]], "Se": [[8.05, 7.81, 7.41], [1.23, 5.88, 9.62], [2.6, 4.23, 6.21], [10.83, 5.78, 3.97], [0.94, 8.52, 4.04], [12.78, 7.01, 6.81], [12.7, 8.07, 12.24], [0.78, 13.85, 11.21], [1.69, 9.86, 9.51], [6.02, 5.95, 10.06], [10.14, 13.53, 1.9], [12.31, 7.79, 1.46], [10.48, 5.86, 9.9], [3.05, 11.04, 6.1], [13.58, 10.87, 6.23], [2.09, 6.5, 12.84], [4.0, 12.45, 13.96], [6.62, 0.55, 12.66], [13.03, 3.08, 10.95], [2.24, 9.69, 1.0], [4.06, 13.68, 3.82], [9.0, 8.8, 11.81], [11.36, 2.1, 3.18], [9.84, 2.48, 8.73], [11.86, 9.42, 8.94], [3.99, 7.53, 6.81], [12.67, 3.43, 6.21], [5.72, 10.34, 10.28], [12.92, 11.26, 2.87], [9.58, 1.51, 13.83], [7.35, 4.94, 4.28], [11.15, 11.88, 11.97], [11.41, 13.14, 8.0], [5.78, 7.97, 13.2], [13.39, 1.01, 0.08], [10.43, 9.1, 5.47], [2.46, 3.15, 1.95], [11.77, 4.65, 0.47], [5.96, 1.93, 5.89]]}}, "density": {"method": "The volume that VASP's r²SCAN+rVV10 gave after the learned potential's quench.", "known_error": "It was about 4% under the measured density in 32 chalcogenide glasses and films.", "g_per_cm3": 5.39}, "thermal_conductivity": {"method": "Calculated by the harmonic theory of Allen and Feldman, in r²SCAN+rVV10 without spin, by our plane-wave PAW DFT code. That relaxed the cell's atoms again at its volume, to 0.003 eV/Å, and found its force constants by perturbation theory, at 300 eV and Γ. They were interpolated to 4×4×4 wavevectors. The long-ranged forces of the Born charges are left out in this cell, and the levels there are smeared by 0.05 eV. A mode's diffusivity sums its couplings to the others by the heat flux, and we gave that sum's delta function a Gaussian's standard deviation of 0.38 meV, which is four spacings of the lower half of the modes. The modes have Bose–Einstein statistics, and the structure is frozen at every temperature. Anharmonicity, the long free paths of sound waves, any electrons' heat and a film's interfaces are left out.", "known_error": "It usually reads low, and it failed its check on changes. For about 35 chalcogenide glasses and films at room temperature, it gave a median of about 0.75 of the measured value, and 0.6 to 1.15 for eight in ten. Most bulk selenides read about 0.7, as did Ge₂Sb₂Te₅, the best-measured film, while one laboratory's films and two Te-rich glasses mostly read high. It followed the changes among bulk Ge–Ga–Se glasses, but among like tellurides it did worse than assuming none. Other temperatures are unchecked, and many such glasses soften or crystallise below 600 K.", "cautions": ["Some of these results are doubtful; see the notes after them."], "at_300_k_w_per_m_k": 0.17, "along_x_y_and_z_at_300_k_w_per_m_k": [0.173, 0.164, 0.174], "by_temperature_w_per_m_k": {"100 K": 0.156, "150 K": 0.164, "200 K": 0.168, "250 K": 0.169, "300 K": 0.17, "400 K": 0.171, "500 K": 0.172, "600 K": 0.172}, "notes_on_the_results": {"cautions": ["In this cell, some interpolated modes away from Γ are imaginary, and are left out.", "Its response to a field was very uneven, or off by over 10% by the program's estimate, so it was run again without the field."]}}, "run_times": ["r²SCAN+rVV10 relaxation, perturbation theory with a field and Allen–Feldman sums in our DFT code (98 atoms): 1,016 s on 16 vCPUs (AMD EPYC).", "r²SCAN+rVV10 relaxation, perturbation theory and Allen–Feldman sums in our DFT code (98 atoms): 793 s on 16 vCPUs (AMD EPYC)."]}